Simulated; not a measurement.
{"formula": "AgZnF3", "space_group": "P4/mbm", "property": "Bader charges", "method": {"name": "r²SCAN, with Bader's analysis of the density", "program": "our DFT code", "known_error": "In our tests on over 100 crystals, our DFT code's and VASP's mean charges of an element differed by 0.01 e in the median, and by about 0.3 e at most, in perchlorates, where our DFT code's match a calculation with all the electrons."}, "notes": ["A Bader charge is not an oxidation state: in a salt it's usually smaller, and in an alloy it also counts how the atoms share the space.", "Our own script averages the atoms' charges, and gives any maximum of the density on a bond between two like atoms of a non-metal or metalloid to those atoms.", "The remaining notes are on the crystal's structure and ground state.", "r²SCAN puts Cu's and Ag's filled d levels too high, so such a compound's gap is typically 1 to 2 eV too narrow, and can close."], "values": {"mean_charges_e": {"Ag": 0.8, "Zn": 1.52, "F": -0.77}, "mean_basin_volumes_Å3": {"Ag": 18.1, "Zn": 8.2, "F": 11.9}}, "structure": {"cell": {"a": 5.537, "c": 4.037}, "sites": [["Ag", "2c", 0, 0.5, 0.5], ["Zn", "2a", 0, 0, 0], ["F", "2b", 0, 0, 0.5], ["F", "4g", 0.1852, 0.6852, 0]], "relaxed_in": "r²SCAN", "starting_structure": "a calculated one from the Alexandria database"}, "ground_state": {"method": "r²SCAN", "program": "our DFT code", "energy_above_hull_meV_per_atom": 0, "magnetic_order": "none"}, "run_times": {"this_property": ["Our DFT code, r²SCAN single point with Bader charges (10 atoms, 300 k-points): 10 s on 4 vCPUs (AMD EPYC)."]}}